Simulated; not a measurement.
{"material": "amorphous Si₅₅H₃₁N₁₄ at 1.885 g/cm³", "family": "covalent amorphous films", "design": {"base": "Si", "second": "N", "second_percent": 14, "third": "H", "third_percent": 31, "fourth": null, "fourth_percent": 0, "packing": 82}, "nominal_atomic_percent": {"H": 31.0, "N": 14.0, "Si": 55.0}, "method": "One cell of this glass, which learned potentials quenched from the melt and DFT then relaxed. One cell's values scatter about the glass's. Springs hindered gas molecules from forming while it was hot, and where there is Si they also hinder any O from bonding to C or H. The density is an input. So fast a quench leaves far more dangling bonds than a real film has, and the composition may really crystallise or unmix. VASP then calculated the cells in r²SCAN+rVV10 at one k-point, without spin. A cell counts as relaxed if no force is over 0.15 eV/Å. A learned potential proposes how the ions follow a strain or a field, and directions in which it slides are pinned. That can leave one cell's modulus a fifth too high. The moduli are Voigt's averages, an upper bound. Neighbours are counted within 0.4 Å of the sum of their covalent radii but not across four-membered rings, and their means are over the atoms other than hydrogen. The mean bond length averages each kind of bond's median, and leaves out bonds to hydrogen. The formation energy is from the elements' crystals and molecules, whose runs had their own cutoff and k-meshes, with no correction. The electrons' responses are plain r²SCAN's. The spectrum is of independent electrons on a finer mesh, with the empty bands raised by HSE06's shift. The index is at 633 nm, from ε∞ in a finite field, with that spectrum's dispersion. A defect's absorption can pull a cell's index below √ε∞.", "check_against_measurements": {"summary": "Against measurements on deposited films, at their measured densities, this method's mean error, and its root-mean-square error in a change, were: Young's modulus 15% high and 31% (9 cases, and 4 with no value); index 31% high and 76% (10 cases, and 7 with no value); dielectric constant κ 4% low and 23% (13 cases, and 1 with no value). Over amorphous materials of all sorts, they were 1% high and 2% for 50 bond lengths, and 1% high and 13% for 53 coordination numbers. The index did no better than predicting no change. No formation energy or thermal conductivity was compared.", "properties": {"Young's modulus": {"bar": "missed, with an error in a change of 31%, against a bar of 22% and 143% for predicting no change", "least_change_taken_as_resolved": "37%"}, "dielectric constant κ": {"bar": "missed, with an error in a change of 23%, against a bar of 15% and 40% for predicting no change", "least_change_taken_as_resolved": "27%"}, "mean bond length": {"bar": "missed, with an error in a change of 2.7% among films, against a bar of 2% and 22% for predicting no change", "least_change_taken_as_resolved": "4%"}, "mean coordination number": {"bar": "missed, with an error in a change of 13% (15% among films), against a bar of 10% and 69% for predicting no change", "least_change_taken_as_resolved": "17%"}}, "failed": {"refractive index": "an error in a change of 76%, against a bar of 3.5% and 18% for predicting no change"}}, "atoms_in_the_cell": {"H": 40, "N": 18, "Si": 71}, "density_g_per_cm3": 1.885, "youngs_modulus_gpa": 64.533, "mean_coordination": 3.753, "mean_bond_length_angstrom": 2.164, "formation_energy_ev_per_atom": -0.106, "pressure_gpa": -0.809, "static_dielectric_constant": 8.433, "refractive_index": 3.015, "bulk_modulus_gpa": 37.134, "shear_modulus_gpa": 26.659, "electronic_dielectric_constant": 6.817, "hse06_gap_between_levels_at_gamma_ev": 1.731, "failures": [], "structure_from_the_learned_potential": {"cubic_cell_side_angstrom": 12.629, "positions_angstrom": {"H": [[2.387, 2.411, 3.268], [11.482, 4.007, 4.281], [7.585, 4.555, 2.966], [11.551, 1.103, 6.253], [1.205, 0.548, 7.253], [4.857, 10.613, 2.242], [9.242, 5.497, 9.778], [12.571, 4.583, 1.275], [7.003, 9.762, 3.839], [3.399, 8.523, 7.516], [3.887, 7.152, 9.398], [3.643, 11.164, 7.771], [8.516, 4.072, 5.221], [5.472, 6.855, 7.733], [4.214, 0.618, 4.921], [3.966, 3.01, 5.075], [1.735, 6.711, 2.764], [0.713, 9.762, 9.117], [10.57, 8.658, 8.556], [3.341, 5.587, 6.57], [12.424, 6.664, 9.666], [3.259, 7.821, 11.706], [12.08, 7.488, 6.775], [5.483, 8.417, 3.126], [5.815, 10.709, 6.364], [5.474, 5.319, 4.094], [5.211, 4.575, 6.804], [10.605, 7.533, 12.628], [12.055, 6.798, 1.752], [1.902, 4.651, 3.945], [6.491, 12.392, 4.354], [12.261, 4.063, 9.43], [8.641, 11.886, 0.717], [0.126, 6.729, 4.203], [11.688, 10.06, 6.719], [2.789, 9.852, 4.811], [1.401, 6.457, 7.666], [3.0, 7.866, 1.448], [2.811, 8.594, 3.685], [0.858, 0.575, 4.947]], "N": [[5.826, 11.012, 12.466], [2.389, 9.466, 3.969], [11.817, 7.115, 4.223], [5.376, 8.299, 0.546], [8.289, 6.563, 4.58], [11.8, 4.257, 0.699], [5.369, 11.437, 9.69], [7.46, 7.017, 2.015], [10.396, 5.565, 6.148], [7.931, 9.351, 0.71], [7.168, 8.412, 6.435], [6.617, 9.037, 10.662], [7.875, 9.25, 3.746], [9.937, 5.539, 2.57], [7.605, 5.618, 7.056], [3.234, 10.188, 0.235], [9.872, 8.451, 5.743], [9.956, 8.296, 2.484]], "Si": [[5.768, 7.441, 2.026], [6.483, 9.397, 12.378], [4.475, 11.203, 0.932], [5.874, 1.887, 2.223], [4.966, 3.838, 1.192], [2.475, 0.145, 10.454], [8.045, 5.712, 10.652], [10.969, 6.927, 2.733], [8.616, 4.298, 12.468], [0.382, 1.34, 10.582], [0.663, 3.593, 6.702], [10.242, 4.202, 1.493], [10.503, 10.23, 11.159], [10.414, 1.835, 2.019], [4.84, 1.55, 7.797], [5.836, 12.2, 11.189], [8.266, 8.218, 5.093], [2.471, 5.415, 2.801], [0.61, 7.161, 10.818], [10.338, 10.12, 6.091], [0.114, 12.16, 3.845], [8.738, 0.978, 7.611], [1.148, 10.218, 3.124], [11.712, 8.373, 12.092], [2.202, 5.225, 7.454], [11.058, 7.165, 5.771], [7.008, 1.16, 4.253], [0.256, 11.761, 0.356], [8.408, 2.257, 9.59], [4.043, 0.854, 1.16], [1.465, 1.503, 6.137], [9.211, 10.533, 0.487], [8.282, 8.517, 2.188], [10.033, 3.037, 11.111], [4.076, 12.198, 8.763], [3.702, 1.728, 5.775], [2.598, 4.123, 0.819], [3.659, 8.565, 8.985], [6.564, 4.227, 7.321], [5.678, 9.758, 9.35], [4.791, 5.529, 2.78], [4.229, 1.27, 11.479], [3.671, 8.518, 0.305], [12.619, 9.633, 1.266], [12.228, 3.647, 11.737], [0.059, 0.886, 1.947], [6.878, 2.775, 0.277], [2.605, 4.126, 9.509], [0.573, 2.993, 8.948], [1.545, 4.993, 11.436], [6.793, 9.958, 7.214], [10.532, 11.426, 4.138], [11.386, 12.395, 11.333], [4.623, 2.912, 9.795], [7.71, 7.912, 9.813], [7.656, 1.046, 11.44], [9.799, 1.115, 12.434], [10.268, 1.84, 6.009], [6.714, 3.982, 9.599], [8.719, 5.417, 5.786], [8.814, 11.094, 7.635], [9.488, 9.41, 9.26], [11.22, 4.05, 5.754], [2.059, 10.846, 11.74], [8.269, 5.858, 3.005], [2.104, 2.035, 1.849], [10.592, 9.935, 2.3], [1.669, 9.154, 10.096], [9.404, 0.9, 3.966], [6.85, 1.935, 6.574], [6.924, 7.132, 7.606]]}}, "structure_relaxed_by_dft": {"cubic_cell_side_angstrom": 12.629, "positions_angstrom": {"H": [[2.542, 2.383, 3.238], [11.575, 4.019, 4.334], [7.528, 4.531, 2.979], [11.58, 1.073, 6.297], [1.046, 0.807, 6.8], [4.87, 10.603, 2.25], [9.283, 5.478, 9.746], [12.591, 4.617, 1.286], [6.992, 9.763, 3.824], [3.389, 8.565, 7.536], [3.906, 7.166, 9.417], [3.603, 11.185, 7.749], [8.496, 4.048, 5.199], [5.451, 6.841, 7.751], [4.154, 0.702, 4.914], [4.221, 3.107, 5.042], [1.707, 6.656, 2.747], [0.685, 9.742, 9.133], [10.576, 8.647, 8.546], [3.335, 5.691, 6.652], [12.467, 6.61, 9.674], [3.236, 7.85, 11.623], [12.086, 7.471, 6.767], [5.446, 8.421, 3.094], [5.795, 10.675, 6.368], [5.466, 5.403, 4.142], [5.186, 4.505, 6.845], [10.529, 7.47, 12.556], [12.033, 6.76, 1.732], [1.841, 4.613, 3.98], [6.525, 12.326, 4.396], [12.333, 4.098, 9.627], [8.595, 11.853, 0.65], [0.118, 6.778, 4.179], [11.665, 10.037, 6.746], [2.735, 9.594, 4.724], [1.563, 6.707, 7.928], [2.957, 7.769, 1.364], [2.692, 8.394, 3.532], [0.638, 1.907, 4.592]], "N": [[5.8, 10.974, 12.431], [2.289, 9.255, 3.88], [11.785, 7.104, 4.208], [5.341, 8.276, 0.529], [8.261, 6.55, 4.563], [11.82, 4.272, 0.716], [5.362, 11.436, 9.665], [7.411, 6.992, 2.01], [10.356, 5.572, 6.128], [7.898, 9.323, 0.7], [7.163, 8.391, 6.437], [6.626, 9.035, 10.641], [7.846, 9.223, 3.733], [9.9, 5.512, 2.561], [7.57, 5.604, 7.035], [3.221, 10.17, 0.241], [9.855, 8.44, 5.728], [9.921, 8.264, 2.46]], "Si": [[5.72, 7.422, 2.015], [6.461, 9.363, 12.359], [4.481, 11.173, 0.931], [5.958, 1.851, 2.241], [4.985, 3.804, 1.267], [2.494, 0.138, 10.465], [8.076, 5.677, 10.623], [10.941, 6.904, 2.717], [8.651, 4.27, 12.46], [0.408, 1.329, 10.598], [0.649, 3.845, 6.866], [10.269, 4.153, 1.513], [10.497, 10.199, 11.154], [10.495, 1.769, 2.066], [4.793, 1.565, 7.756], [5.861, 12.177, 11.169], [8.246, 8.199, 5.084], [2.432, 5.356, 2.829], [0.611, 7.138, 10.845], [10.345, 10.11, 6.052], [0.367, 12.079, 4.169], [8.763, 0.97, 7.62], [1.023, 10.102, 3.167], [11.67, 8.317, 12.088], [2.222, 5.416, 7.601], [11.045, 7.164, 5.767], [7.064, 1.091, 4.28], [0.235, 11.721, 0.387], [8.468, 2.218, 9.617], [4.096, 0.847, 1.156], [1.403, 1.905, 5.866], [9.182, 10.502, 0.477], [8.248, 8.489, 2.178], [10.087, 3.001, 11.138], [4.059, 12.204, 8.743], [3.688, 1.884, 5.704], [2.619, 4.078, 0.854], [3.643, 8.578, 9.007], [6.56, 4.194, 7.326], [5.667, 9.753, 9.338], [4.753, 5.506, 2.829], [4.271, 1.244, 11.474], [3.641, 8.49, 0.263], [12.562, 9.573, 1.23], [12.28, 3.63, 11.771], [0.134, 0.71, 2.12], [6.903, 2.763, 0.287], [2.647, 4.151, 9.563], [0.599, 3.034, 9.02], [1.585, 4.989, 11.497], [6.791, 9.936, 7.204], [10.69, 11.396, 4.113], [11.386, 12.375, 11.349], [4.654, 2.912, 9.8], [7.718, 7.9, 9.805], [7.675, 1.019, 11.468], [9.826, 1.097, 12.478], [10.326, 1.837, 6.034], [6.777, 3.916, 9.594], [8.686, 5.406, 5.769], [8.807, 11.09, 7.597], [9.487, 9.411, 9.23], [11.242, 4.087, 5.798], [2.04, 10.853, 11.759], [8.229, 5.832, 2.994], [2.124, 1.966, 1.86], [10.559, 9.92, 2.29], [1.644, 9.151, 10.122], [9.478, 0.852, 4.007], [6.855, 1.914, 6.584], [6.907, 7.118, 7.615]]}}, "run_times": ["melt and quenches on learned NEPs in LAMMPS, and an anneal on PET-MAD-S 1.6, 6 runs (129 atoms): 6,874 to 8,551 s each on 4 vCPUs (AMD EPYC).", "r²SCAN+rVV10 relaxation in VASP, 6 runs (129 atoms): 589 to 2,781 s each on 16 vCPUs (AMD EPYC, Intel Xeon).", "r²SCAN response to a field in VASP, 4 runs (129 atoms): 1,698 to 3,435 s each on 16 vCPUs (AMD EPYC).", "r²SCAN+rVV10 force constants in VASP, 4 runs (129 atoms): 968 to 1,192 s each on 16 vCPUs (AMD EPYC).", "r²SCAN+rVV10 elastic constants in VASP, 6 runs (129 atoms): 919 to 3,830 s each on 16 vCPUs (AMD EPYC, Intel Xeon).", "HSE06 levels in VASP, 4 runs (129 atoms): 145 to 189 s each on 16 vCPUs (AMD EPYC).", "r²SCAN optical spectrum in VASP, 4 runs (129 atoms): 879 to 1,558 s each on 16 vCPUs (AMD EPYC, Intel Xeon)."]}